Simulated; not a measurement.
{"formula": "C18H20CdN6O8", "space_group": "P-1", "property": "effective masses", "method": {"name": "r²SCAN+rVV10 without spin–orbit coupling or phonons, as the bare bands' conductivity masses, averaged over each edge's carriers at 300 K", "program": "The DFT code and BoltzTraP2 26.3.1"}, "notes": ["A carrier's mass is the harmonic mean over directions.", "The distance to the next band is the least at one k-point, among the states within 0.1 eV of the edge.", "Values are capped at 50 mₑ. A heavier mass is only rough, and the interpolation's noise can make it far too light.", "Coordinates of k are in the reciprocal axes of the conventional cell.", "The remaining notes are on the crystal's structure and ground state.", "In a crystal of molecules, the gap in r²SCAN+rVV10 was typically 35 to 45% narrower than by G₀W₀ in our tests."], "values": {"electron_mass_mₑ": 9.3, "electron_masses_by_direction_mₑ": {"at 14° from the normal to the bc plane": 4.3, "at 14° from b": 13, "at 2° from the normal to the ab plane": "over 50"}, "electron_density_of_states_mass_mₑ": 8.8, "effective_density_of_conduction_states_at_300_K_per_cm3": 6.6e+20, "conduction_bottom_at": "near k = (0.35, 0.24, −0.4)", "distance_to_the_next_conduction_band_eV": 0.28, "hole_mass_mₑ": 6.3, "hole_masses_by_direction_mₑ": {"along b": 2.2, "at 4° from the normal to the bc plane": 43, "at 4° from the normal to the ab plane": "over 50"}, "hole_density_of_states_mass_mₑ": 7.7, "effective_density_of_valence_states_at_300_K_per_cm3": 5.4e+20, "valence_top_at": "zone-boundary point k = (0.5, 0, 0)", "distance_to_the_next_valence_band_eV": 0.21}, "structure": {"cell": {"a": 5.802, "b": 6.837, "c": 12.226, "alpha": 82.02, "beta": 88.47, "gamma": 77.01}, "sites": [["Cd", "1a", 0, 0, 0], ["C", "2i", 0.0063, 0.2233, 0.5306], ["C", "2i", 0.0338, 0.8525, 0.266], ["C", "2i", 0.0802, 0.3114, 0.3377], ["C", "2i", 0.1646, 0.2302, 0.4435], ["C", "2i", 0.162, 0.6149, 0.6813], ["C", "2i", 0.236, 0.7124, 0.4877], ["C", "2i", 0.2682, 0.5271, 0.793], ["C", "2i", 0.3164, 0.6303, 0.593], ["C", "2i", 0.3295, 0.0262, 0.7698], ["O", "2i", 0.1387, 0.5392, 0.8778], ["O", "2i", 0.2311, 0.1846, 0.0745], ["O", "2i", 0.3386, 0.7313, 0.0143], ["O", "2i", 0.4869, 0.4477, 0.7959], ["N", "2i", 0.0903, 0.1495, 0.6394], ["N", "2i", 0.1128, 0.0694, 0.8179], ["N", "2i", 0.3241, 0.073, 0.6618], ["H", "2i", 0.1138, 0.3035, 0.0947], ["H", "2i", 0.2045, 0.3199, 0.2703], ["H", "2i", 0.2219, 0.7924, 0.2602], ["H", "2i", 0.3562, 0.2342, 0.0319], ["H", "2i", 0.2861, 0.6342, 0.9734], ["H", "2i", 0.3513, 0.1696, 0.4586], ["H", "2i", 0.3613, 0.7296, 0.4218], ["H", "2i", 0.4007, 0.6558, 0.0885], ["H", "2i", 0.4916, 0.9596, 0.8155], ["H", "2i", 0.5034, 0.5788, 0.6094]], "relaxed_in": "r²SCAN+rVV10", "starting_structure": "a measured one from the Crystallography Open Database"}, "ground_state": {"method": "r²SCAN+rVV10", "program": "dft", "energy_above_hull_meV_per_atom": 181, "magnetic_order": "none"}, "notes_on_the_results": {"notes": ["Electrons, whose edge lies at a point near k = (0.35, 0.24, −0.4): 4.33 mₑ at 14° from the normal to the bc plane, 13.4 at 14° from b and 61 at 2° from the normal to the ab plane, with a harmonic mean of 9.32. Their density-of-states mass, with all bands and valleys, is 8.83 mₑ. At the edge's own wavevector, the next band lies 0.42 eV higher. Among the states within 0.1 eV of the edge, that vertical distance falls to about 0.28 eV.", "Holes, whose edge lies at the zone-boundary point k = (0.5, 0, 0): 2.24 mₑ along b, 43.4 at 4° from the normal to the bc plane and 280 at 4° from the normal to the ab plane, with a harmonic mean of 6.34. Their density-of-states mass, with all bands and valleys, is 7.71 mₑ. At the edge's own wavevector, the next band lies 0.21 eV lower. Among the states within 0.1 eV of the edge, that vertical distance is no smaller.", "The remaining notes are on the crystal's structure and ground state.", "Its volume ends 8% smaller than in the measured structure from which it began. The calculation leaves out thermal and zero-point expansion."], "on_the_method": {"known_error": "We have no test on crystals of molecules or on bands as narrow as its electrons' and holes', whose masses depend strongly on the functional, and whose real carriers often hop as small polarons."}}, "run_times": {"this_property": ["r²SCAN+rVV10 single point with band energies, 5 runs (53 atoms, 24 k-points): from 6 s (bands at 1 k-point) to 29 s (bands at 320 k-points) on 16 vCPUs (AMD EPYC), summing to 96 s.", "BoltzTraP2, band interpolation and Boltzmann transport (53 atoms, 6 bands, 323 irreducible k-points): 4 s on 4 vCPUs (AMD EPYC).", "Together these used 26 vCPU-minutes."]}}